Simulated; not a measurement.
{"formula": "AgAu4", "space_group": "I4/m", "property": "orbital make-up of the electronic states", "method": {"name": "r²SCAN, with Löwdin's projections of the states", "program": "our DFT code", "known_error": "In our tests on 61 crystals, our DFT code and VASP agreed within 0.05 eV on a centre and 1 point on a share nine times in ten, but another choice of orbitals often changes a share by 10 to 60% of itself, and typically moves a centre by 0.1 eV, or by 0.3 for an early metal's d and 0.7 for a metal's p."}, "notes": ["Our DFT code projects the states on free atoms' orbitals, made orthogonal by Löwdin's method, and our own script averages over energy, so counts and shares are approximate.", "A shell's centre is the mean energy of the middle 80% of its filled states, over all its element's atoms, and its marks are the means around their 10% and 90% points. Its count includes its share of the bonds, so a formally empty shell has one too.", "Energies are from the Fermi level, and states are counted down to −12 eV. A shell may have gaps between its marks, so its centre is a mean and needn't be a level. Weight in a distant band can pull a mark far out, and the centre too.", "Densities of states are of both spins, and are converged to about 5%, except beside narrow peaks and in dips. Those at the Fermi level are averaged over about 0.1 eV, so beside a steep edge they take in its tail.", "These states are calculated without spin–orbit coupling, which would split Au 5d."], "caution": "Some of these results are doubtful; see the notes after them.", "values": {"filled_shells": {"Ag 4d": {"electrons_per_atom": 9.9, "centre_eV": -4.58, "lower_mark_eV": -6.3, "upper_mark_eV": -2.8}, "Au 5d": {"electrons_per_atom": 9.8, "centre_eV": -4.27, "lower_mark_eV": -6.3, "upper_mark_eV": -2.4}}, "states_at_the_fermi_level_per_eV_per_atom": 0.26, "mean_states_per_eV_per_atom_in_ranges_from_the_fermi_level": {"−1.5 to 0 eV": 0.26, "−0.3 to 0 eV": 0.26, "0 to 0.3 eV": 0.26, "0 to 1.5 eV": 0.26}, "shares_at_the_fermi_level_percent": {"Au 5d": 24, "Ag 4d": 4, "the rest": 72}, "states_at_the_fermi_level_per_eV_per_atom_of_its_element": {"Ag 4d": 0.053, "Au 5d": 0.078}}, "structure": {"cell": {"a": 6.509, "c": 4.124}, "sites": [["Ag", "2a", 0, 0, 0], ["Au", "8h", 0.2004, 0.3997, 0]], "relaxed_in": "r²SCAN", "starting_structure": "a calculated one from the Alexandria database"}, "ground_state": {"method": "r²SCAN", "program": "our DFT code", "energy_above_hull_meV_per_atom": 4, "magnetic_order": "none"}, "notes_on_the_results": {"notes": ["Within 1.5 eV of the Fermi level the density of states, per eV and atom and averaged over about 0.1 eV, is highest (0.27) at +1.35 eV. Within 1.5 eV of the Fermi level it is lowest (0.25) at −0.95 eV.", "The rest of the states lies in shells that aren't named, such as most elements' outer s, or in no orbital, as between the atoms. At the Fermi level it is so large that the named shells are a poor description. Most metals' empty p shells aren't projected on, so their neighbours' counts and shares take in part of that weight."]}, "run_times": {"this_property": ["Our DFT code, r²SCAN single point with density of states (5 atoms, 10×10×10 k-mesh, 19×19×19 k-mesh for the density of states): 18 s on 16 vCPUs (AMD EPYC)."]}}